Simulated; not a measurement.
{"formula": "Y8In", "space_group": "I4/mmm", "property": "magnetic ground state among collinear orders", "method": {"name": "r²SCAN", "program": "dft", "known_error": "On metals with no moment on V to Ni or in an f shell in our tests, it told rightly whether a magnet has a net moment or is an antiferromagnet in 4 of 7, gave moments to 7 of 18 that have no magnetic order, and made weak magnets' moments several times too large. Its competing phases and elements may have used any of our builds. Put on one zero, their energies agreed within 0.13 meV per atom in nine of ten, but about one magnetic run in fifty ended in another state."}, "notes": ["The moments are spins alone, and a site's is that within a sphere whose radius is about 0.4 of its atom's shortest bond.", "A label such as Y2 counts that element's sites, in the structure's order.", "r²SCAN can give a metal moments that are too large, or that the real one lacks, and can choose the wrong order."], "caution": "Some of these results are doubtful; see the notes after them.", "structure": {"cell": {"a": 12.095, "c": 3.924}, "sites": [["Y", "8h", 0.34, 0.34, 0], ["Y", "8i", 0.3366, 0, 0], ["In", "2a", 0, 0, 0]], "relaxed_in": "r²SCAN", "starting_structure": "a calculated one from the Alexandria database"}, "values": {"magnetic_order": "antiferromagnetic", "kind_of_order_is_decided_in_this_method": true, "net_moment_μB_per_formula_unit": 0.0, "site_moments_μB": {"Y2": [0.39, -0.39]}, "list_of_orders": [{"order": "the ground state's order (spins opposed in all of the Y2–Y2 pairs at 3.43 Å)", "energy_meV_per_magnetic_atom": -25}, {"order": "parallel spins", "energy_meV_per_magnetic_atom": 0}, {"order": "spins opposed in none of the Y1–Y1 pairs at 3.71 Å and half at 3.81 Å", "energy_meV_per_magnetic_atom": 29}]}, "ground_state": {"method": "r²SCAN", "program": "dft", "energy_above_hull_meV_per_atom": 96}, "notes_on_the_results": {"notes": ["By their coarse meshes of k-points, the list's energies can be several meV off.", "Started from a learned potential's guess instead, DFT relaxes the crystal into another form, with space group I4/mmm and 31.85 Å³ per atom, which is 10 meV per atom lower, and which the energy above the hull doesn't count. That form is antiferromagnetic, with moments of up to 0.47 μB within atomic spheres.", "Spins are opposed in all of the Y2–Y2 pairs at 3.41 Å and in none at 3.92 Å.", "This is the lowest state found from 11 collinear starts. The list's distances and energies, per magnetic atom, are from rougher runs with fewer k-points, on the structure relaxed from parallel spins. With the two compared states relaxed and with the full k-points, this state lies 30 meV per magnetic atom below parallel spins. The list leaves out further states, from +39 up. The atoms that count as magnetic here are half of the Y."]}}